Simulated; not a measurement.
{"formula": "CsCeMnSe3", "space_group": "Cmcm", "property": "a calculation that gave no result", "of": {"calculation": "magnetocrystalline anisotropy", "settings": {"functional": "r2SCAN", "self-consistent": false}}, "method": {"name": "magnetocrystalline anisotropy, for the crystal as relaxed in r²SCAN+rVV10", "program": "dft"}, "notes": ["The remaining notes are on the crystal's structure and ground state.", "r²SCAN leaves the 4f electron of trivalent Ce at the Fermi level, which can make an insulator a metal. A partly filled 4f shell has several states in r²SCAN, and a calculation can end in one that is up to 0.1 eV per atom above the lowest.", "r²SCAN+rVV10 can choose the wrong magnetic order, or give one to a crystal that really has none."], "caution": "The crystal's structure or ground state is in some doubt; see the notes after the results.", "structure": {"cell": {"a": 4.327, "b": 15.618, "c": 11.451}, "sites": [["Cs", "4c", 0, 0.2604, 0.25], ["Ce", "4a", 0, 0, 0], ["Mn", "4c", 0, 0.5396, 0.25], ["Se", "4c", 0, 0.9478, 0.25], ["Se", "8f", 0, 0.3778, 0.5639]], "relaxed_in": "r²SCAN+rVV10", "starting_structure": "a calculated one from the Open Quantum Materials Database"}, "ground_state": {"method": "r²SCAN+rVV10", "program": "dft", "energy_above_hull_meV_per_atom": 6, "magnetic_order": "antiferromagnetic"}, "notes_on_the_results": {"notes": ["The anisotropy is not settled, since the spins' response to spin–orbit coupling comes out unstable. An unstable response may be the method's fault, or the calculated collinear order may be no minimum.", "The remaining notes are on the crystal's structure and ground state.", "Beside the open 4f shell of trivalent Ce, the gap in r²SCAN+rVV10 usually opens at the 4f levels, and one of this size was typically a third of HSE06's in our tests."]}, "run_times": {"this_calculation": ["r²SCAN single point with force-theorem magnetic anisotropy, stopped by an error, 3 runs (24 atoms, 24 k-points, spin-polarised): 8.4 to 15 min each on 16 vCPUs (Intel Xeon), summing to 33 min."]}}